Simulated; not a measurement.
{"formula": "LaCoRuP2", "space_group": "I-4m2", "property": "Mössbauer parameters", "of": {"nucleus": "99Ru"}, "method": {"name": "r²SCAN", "program": "dft", "known_error": "In our tests its isomer shifts missed 11 measured ones by 0.06 mm/s on average, of a range of 1.9."}, "notes": ["The parameters are for atoms at rest. Velocities are for the γ ray of 89.4 keV. The coupling is eQVzz, for the excited level's tabulated quadrupole moment Q of +231 mb (Stone, IAEA, INDC(NDS)-0833, 2021).", "The isomer shift is against Ru metal, from the density at the nucleus by a straight line that is fitted to the measured shifts of 11 sites. Four of those are complex ions, which we calculated in salts of our own choice. We haven't compared this nucleus's calculated couplings with measured ones.", "The remaining notes are on the crystal's structure and ground state.", "r²SCAN puts the magnetic metals Cr, Fe and Co too low in energy beside many of their compounds, so one that has been made can seem unstable, most of all where that element is among its competing phases."], "values": {"sites": {"Ru": {"isomer_shift_mm_per_s": -0.26, "quadrupole_coupling_mm_per_s": 0.07, "Vzz_1e21_V_per_m2": 0.91, "asymmetry": 0, "Vzz_axis": "along c"}}}, "structure": {"cell": {"a": 3.832, "c": 11.528}, "sites": [["La", "2a", 0, 0, 0], ["Co", "2c", 0, 0.5, 0.25], ["Ru", "2d", 0, 0.5, 0.75], ["P", "4e", 0, 0, 0.3546]], "relaxed_in": "r²SCAN", "starting_structure": "a calculated one from the Alexandria database"}, "ground_state": {"method": "r²SCAN", "program": "dft", "energy_above_hull_meV_per_atom": 20, "magnetic_order": "none"}, "notes_on_the_results": {"notes": ["By Löwdin's projections, Ru's d orbitals hold 7.48 electrons, and dxy + dx²−y² − (dxz + dyz)/2 − dz² is −0.15, with z along the axis of Vzz. These counts move charge from anions to cations, so they compare only between sites with like neighbours, and to about 0.03 electron. A positive imbalance makes Vzz more positive, but uneven p orbitals, which aren't counted, often outweigh it."]}, "run_times": {"this_property": ["r²SCAN single point with electric field gradients, 2 runs (5 atoms): 14 s (2,304 k-points) and 22 s (4,500 k-points) on 4 vCPUs (AMD EPYC).", "r²SCAN single point (5 atoms, 972 k-points): 26 s on 4 vCPUs (Intel Xeon).", "Together these used 4.1 vCPU-minutes."]}}